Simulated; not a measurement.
{"formula": "K2CaCl4", "space_group": "Pbam", "property": "Bader charges", "method": {"name": "r²SCAN+rVV10, with Bader's analysis of the density", "program": "our DFT code", "known_error": "In our tests on over 100 crystals, our DFT code's and VASP's mean charges of an element differed by 0.01 e in the median, and by about 0.3 e at most, in perchlorates, where our DFT code's match a calculation with all the electrons."}, "notes": ["A Bader charge is not an oxidation state: in a salt it's usually smaller, and in an alloy it also counts how the atoms share the space.", "Our own script averages the atoms' charges, and gives any maximum of the density on a bond between two like atoms of a non-metal or metalloid to those atoms.", "The remaining notes are on the crystal's structure and ground state.", "The gap of a halide in r²SCAN+rVV10 is typically 25 to 35% too narrow, by our tests."], "values": {"mean_charges_e": {"K": 0.86, "Ca": 1.6, "Cl": -0.83}, "mean_basin_volumes_Å3": {"K": 20.6, "Ca": 13.3, "Cl": 34.9}}, "structure": {"cell": {"a": 7.654, "b": 12.457, "c": 4.239}, "sites": [["K", "4g", 0.0794, 0.3196, 0], ["Ca", "2b", 0, 0, 0.5], ["Cl", "4g", 0.2232, 0.0499, 0], ["Cl", "4h", 0.1333, 0.8009, 0.5]], "relaxed_in": "r²SCAN+rVV10", "starting_structure": "a calculated one, made by putting other elements into a structure from the Materials Project or the Crystallography Open Database and relaxing it with the learned potential PET-OMat"}, "ground_state": {"method": "r²SCAN+rVV10", "program": "our DFT code", "energy_above_hull_meV_per_atom": 1, "magnetic_order": "none"}, "notes_on_the_results": {"notes": ["The basins leave out 4% of the cell, where the density is under 0.001 electrons per bohr³."]}, "run_times": {"this_property": ["Our DFT code, r²SCAN+rVV10 single point with Bader charges (14 atoms, 135 k-points): 8 s on 16 vCPUs (Intel Xeon)."]}}